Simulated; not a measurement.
{"formula": "KFe3(SeO4)2(OH)6", "space_group": "R-3m", "property": "magnetic ground state among collinear orders", "method": {"name": "r²SCAN+U (U = 2.5 eV on Fe)", "program": "dft", "known_error": "On oxides and halides with a U in our tests, it told rightly whether a magnet has a net moment or is an antiferromagnet in 158 of 184, missed measured ordered moments by 0.3 μB on average, and gave an order to 10 of 11 that really have none. Its competing phases and elements may have used one too. Put on one zero, their energies agreed within 0.13 meV per atom in nine of ten, but about one magnetic run in fifty ended in another state."}, "notes": ["The moments are spins alone, and a site's is that within a sphere whose radius is about 0.4 of its atom's shortest bond.", "A label such as O2 counts that element's sites, in the structure's order.", "In our tests on oxides, the gap in r²SCAN with a U missed measured ones by 0.5 eV on average, and was about as often too wide as too narrow."], "caution": "Some of these results are doubtful; see the notes after them.", "values": {"magnetic_order": "ferrimagnetic", "kind_of_order_is_decided_in_this_method": false, "net_moment_μB_per_formula_unit": 5.0, "magnetisation_T": 0.21, "site_moments_μB": {"Fe": [4.04, -4.02], "O2": [0.06, -0.05], "O3": [0.08, 0.0]}, "list_of_orders": [{"order": "spins opposed in 2/3 of the Fe–Fe pairs at 3.72 Å, 1/3 at 6.23 Å and 1/3 at 6.44 Å", "energy_meV_per_magnetic_atom": -74}, {"order": "spins opposed in 2/3 of the Fe–Fe pairs at 3.72 Å, 2/3 at 6.23 Å and 1/3 at 6.44 Å", "energy_meV_per_magnetic_atom": -73}, {"order": "spins opposed in 2/3 of the Fe–Fe pairs at 3.72 Å, 1/3 at 6.23 Å and 2/3 at 6.44 Å", "energy_meV_per_magnetic_atom": -73}, {"order": "the ground state's order (spins opposed in 2/3 of the Fe–Fe pairs at 3.72 Å, 2/3 at 6.23 Å and 2/3 at 6.44 Å)", "energy_meV_per_magnetic_atom": -73}, {"order": "parallel spins", "energy_meV_per_magnetic_atom": 0}]}, "structure": {"cell": {"a": 7.427, "c": 17.516}, "sites": [["K", "3a", 0, 0, 0], ["Fe", "9d", 0.5, 0, 0.5], ["H", "18h", 0.1383, 0.8617, 0.55], ["Se", "6c", 0, 0, 0.312], ["O", "6c", 0, 0, 0.4052], ["O", "18h", 0.121, 0.879, 0.7199], ["O", "18h", 0.1258, 0.8742, 0.1393]], "relaxed_in": "r²SCAN+U (U = 2.5 eV on Fe)", "starting_structure": "a measured one from the Crystallography Open Database"}, "ground_state": {"method": "r²SCAN+U", "program": "dft", "energy_above_hull_meV_per_atom": 0}, "notes_on_the_results": {"notes": ["By their coarse meshes of k-points, the list's energies can be several meV off.", "The magnetic order is undecided, since the lowest states are too close to rank with confidence. One of them has opposed spins and no net moment, and the values are for another. Spins are opposed in 2/3 of the Fe–Fe pairs at 3.71 Å.", "No state is clearly lower than this one, of those found from eight collinear starts. The list's distances and energies, per Fe, are from rougher runs with fewer k-points, on the structure relaxed from parallel spins. With the two compared states relaxed and with the full k-points, this state lies 75 meV per Fe below parallel spins. The gap depends on the order: in r²SCAN+U and on the same k-points, another state, with opposed spins and no net moment, has a gap that is 0.34 eV wider. The list leaves out further states, from −39 up.", "By our own fit to the orders' energies, the Fe–Fe pairs at 3.72 Å favour opposed spins, yet this order has 1/3 of them parallel. So a non-collinear order, which this search leaves out, is likely to be lower.", "In its magnetic order, a distortion shifts atoms by up to 0.01 Å, which is averaged out in the structure that is given."]}}